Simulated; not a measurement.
{"guest": "Ta", "face": "Mo(110)", "about": "Ta in place of Mo, from the face inwards. That bears on whether it gathers at the face of a growing film of Mo, or is buried in it. The face was cut from the crystal with a = 3.15 Å.", "method": "Plane-wave PAW DFT in VASP 6.6.1, with its usual datasets at 450 eV. rev-vdW-DF2 made the structures, from the proposals of the learned potential PET-MAD. RPBE, BEEF-vdW and r²SCAN+rVV10 are single points on those, with all lengths scaled to each one's own lattice. The face is an ideal one, in a small cell with no other defect, and energies are electronic unless they say otherwise. The slab is Mo48, 11.1 Å thick with its lowest 16 atoms held, in a cell of 0.56 nm² by 24.6 Å. Its k-mesh is 3×3 for structures and 5×5 for energies, which are extrapolated from a Gaussian smearing of 0.2 eV, and have a dipole correction. The slab's runs have no spin, and each state was tested for a magnet from one start in rev-vdW-DF2. Against rev-vdW-DF2's, lengths are +0.9% in RPBE, +0.6% in BEEF-vdW, +0.0% in r²SCAN+rVV10. The guest is counted from solid Ta, and the atom that it replaces from solid Mo.", "search": "One Mo atom was replaced in each of 3 of its planes. At each site, PET-MAD relaxed 32 starts up to 1.5 Å off the site, and DFT the lowest one or two that stayed within 2.4 Å of it and left the other atoms on theirs. Any structure in which whole planes of the film had slid was set aside, even if lower, since these values are for the unfaulted film. The guest may be lower between the atoms, on top of the face, or where a neighbour has filled the site, none of which is sought here, and nor is any barrier.", "known_errors": ["Our check against measurements, mostly quoted ones, had only lone atoms in pure metals, with no halogen and only two on a lattice site. It added the interstitials' zero-point energies. For the deepest H's energy against the enthalpy of solution in the bulk, in 14 cases (H), rev-vdW-DF2 was off by a mean 0.11 eV (24% of their mean size), and by 21% in the changes between them, which met our mark. The first figure is 42% in RPBE, 52% in BEEF-vdW and 23% in r²SCAN+rVV10. For the face's state against the deepest, beside the enthalpy of segregation, in 15 cases (C, S, Si and H), rev-vdW-DF2 was off by a mean 0.29 eV (23% of their mean size), and by 56% in the changes between them, which missed our mark. The first figure is 25% in RPBE, 25% in BEEF-vdW and 30% in r²SCAN+rVV10. Those on a lattice site were off by 0.70 eV (50%) and 0.75 eV (79%), against measurements that we had marked beforehand as weak.", "In random samples, the differences between a case's states and tops moved by a mean 0.01 eV (1% of their mean size) and at most 0.10 eV, in 174 cases, with two more k-points each way in rev-vdW-DF2. Lone atoms' formation energies then moved by a mean 0.01 eV (1% of their mean size) and at most 0.14 eV, in 171 cases. The Bader charges' grid wasn't tested.", "Our DFT code, a second code with its own datasets, differed on the energies between states and tops by a mean 0.02 eV (1% of their mean size) and at most 0.14 eV, in 122 cases, and in r²SCAN+rVV10 by a mean 0.02 eV (1% of their mean size) and at most 0.15 eV, in 122 cases. It didn't repeat the formation energies.", "On lattice sites, a larger slab moved those differences in rev-vdW-DF2 by a mean 0.11 eV (13% of their mean size) and at most 0.53 eV, in 18 cases, and the formation energies by a mean 0.09 eV (5% of their mean size) and at most 0.59 eV, in 20 cases.", "Between the atoms, a larger slab moved those differences in rev-vdW-DF2 by a mean 0.08 eV (4% of their mean size) and at most 0.37 eV, in 9 cases, and the formation energies by a mean 0.05 eV (4% of their mean size) and at most 0.20 eV, in 9 cases.", "With three times the starts, on the same potential, 1 of 119 states and 1 of 15 tops were new or over 0.05 eV lower."], "sites": [{"site_under_the_outermost_atoms_Å": 0.0, "the_guest_lies": "in the site", "formation_energy_eV": {"rev-vdW-DF2": -0.53, "RPBE": -0.5, "BEEF-vdW": -0.48, "r²SCAN+rVV10": -0.58, "range": "0.10 eV, 19% of their mean size", "signs": "agree"}, "energy_over_that_at_4.4_Å_eV": {"rev-vdW-DF2": 0.0, "RPBE": 0.03, "BEEF-vdW": 0.06, "r²SCAN+rVV10": 0.0, "range": "0.06 eV, of values near zero", "signs": "too near zero to tell"}, "in_rev-vdW-DF2": {"move_off_the_site_Å": 0.09, "height_over_the_clean_face's_outermost_atoms_Å": 0.09, "nearest_neighbours_Å": {"Mo": [2.73, 2.73, 2.76, 2.76, 2.76, 2.76, 3.13, 3.13, 3.14, 3.14]}, "bader_charge_e": 0.4, "largest_move_of_a_film_atom_Å": 0.04, "it_and_its_neighbours_Å": "Ta 0.00 0.00 0.09; Mo 1.29 -0.91 -2.14; Mo -1.29 0.91 -2.14; Mo -0.01 -2.76 0.00; Mo -2.60 -0.93 0.00; Mo 0.01 2.76 0.00; Mo 2.60 0.93 0.00; Mo -1.28 -1.81 -2.12; Mo 1.28 1.81 -2.12; Mo 2.56 -1.81 0.00; Mo -2.56 1.81 0.00"}}, {"site_under_the_outermost_atoms_Å": 2.1, "the_guest_lies": "in the site", "formation_energy_eV": {"rev-vdW-DF2": -0.5, "RPBE": -0.5, "BEEF-vdW": -0.51, "r²SCAN+rVV10": -0.55, "range": "0.05 eV, 10% of their mean size", "signs": "agree"}, "energy_over_that_at_4.4_Å_eV": {"rev-vdW-DF2": 0.03, "RPBE": 0.03, "BEEF-vdW": 0.03, "r²SCAN+rVV10": 0.03, "range": "0.00 eV, of values near zero", "signs": "too near zero to tell"}, "in_rev-vdW-DF2": {"move_off_the_site_Å": 0.0, "height_over_the_clean_face's_outermost_atoms_Å": -2.13, "nearest_neighbours_Å": {"Mo": [2.7, 2.7, 2.75, 2.75, 2.75, 2.75, 2.75, 2.75, 3.09, 3.09, 3.16, 3.16, 3.16, 3.16]}, "bader_charge_e": 0.57, "largest_move_of_a_film_atom_Å": 0.05, "it_and_its_neighbours_Å": "Ta 0.00 0.00 -2.13; Mo 1.31 -0.92 0.04; Mo -1.31 0.93 0.04; Mo 0.01 2.75 -2.12; Mo -2.59 -0.92 -2.12; Mo 2.59 0.92 -2.12; Mo 0.00 -2.75 -2.12; Mo -1.29 0.91 -4.38; Mo 1.29 -0.92 -4.38; Mo -1.29 -1.82 0.00; Mo 1.29 1.82 0.00; Mo -2.58 1.82 -2.11; Mo 2.58 -1.82 -2.12; Mo 1.29 1.82 -4.37; Mo -1.29 -1.82 -4.37"}}, {"site_under_the_outermost_atoms_Å": 4.4, "the_guest_lies": "in the site", "formation_energy_eV": {"rev-vdW-DF2": -0.53, "RPBE": -0.53, "BEEF-vdW": -0.54, "r²SCAN+rVV10": -0.58, "range": "0.05 eV, 9% of their mean size", "signs": "agree"}, "in_rev-vdW-DF2": {"move_off_the_site_Å": 0.01, "height_over_the_clean_face's_outermost_atoms_Å": -4.36, "nearest_neighbours_Å": {"Mo": [2.75, 2.75, 2.75, 2.75, 2.75, 2.75, 2.76, 2.76, 3.15, 3.15, 3.15, 3.15, 3.17, 3.17]}, "bader_charge_e": 0.54, "largest_move_of_a_film_atom_Å": 0.03, "it_and_its_neighbours_Å": "Ta 0.00 0.00 -4.36; Mo 2.59 0.92 -4.36; Mo 0.00 2.75 -4.36; Mo 0.00 -2.75 -4.36; Mo -2.59 -0.92 -4.36; Mo 1.30 -0.92 -6.61; Mo -1.30 0.92 -6.61; Mo 1.29 -0.91 -2.10; Mo -1.29 0.91 -2.10; Mo 2.57 -1.82 -4.36; Mo -2.57 1.82 -4.36; Mo 1.29 1.82 -6.59; Mo -1.29 -1.82 -6.59; Mo -1.29 -1.82 -2.11; Mo 1.29 1.82 -2.11"}}], "doubts": ["Some of these results are doubtful; see the notes after them."], "notes_on_the_results": {"doubts": ["The state at 0.0 Å may be a magnet, as its test with spin gave no usable energy."]}, "run_times": ["rev-vdW-DF2 single points on a crystal at several volumes in VASP, 2 runs (1 atoms): 353 to 398 s each on 16 vCPUs (AMD EPYC).", "RPBE single points on a crystal at several volumes in VASP, 2 runs (1 atoms): 25 s each on 16 vCPUs (AMD EPYC).", "BEEF-vdW single points on a crystal at several volumes in VASP, 2 runs (1 atoms): 386 to 420 s each on 16 vCPUs (AMD EPYC).", "r²SCAN+rVV10 single points on a crystal at several volumes in VASP, 2 runs (1 atoms): 94 to 97 s each on 16 vCPUs (AMD EPYC).", "a search with the learned potential PET-MAD, 4 runs (48 atoms): 31 to 35 s each on 16 vCPUs (AMD EPYC, Intel Xeon).", "rev-vdW-DF2 relaxation of a slab in VASP, with the learned potential PET-MAD choosing the steps, 5 runs (48 atoms): 780 to 1,193 s each on 16 vCPUs (AMD EPYC, Intel Xeon).", "rev-vdW-DF2 single point on a slab in VASP, with Bader's charges by critic2, 4 runs (48 atoms): 771 to 1,385 s each on 16 vCPUs (AMD EPYC, Intel Xeon).", "RPBE, BEEF-vdW and r²SCAN+rVV10 single points on a slab in VASP, 4 runs (48 atoms): 2,926 to 4,160 s each on 16 vCPUs (AMD EPYC, Intel Xeon).", "rev-vdW-DF2 test for spin in VASP, 4 runs (48 atoms): 1,625 to 5,809 s each on 16 vCPUs (AMD EPYC, Intel Xeon)."]}